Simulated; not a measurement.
{"formula": "BaIn(BO3)F2", "space_group": "P6_3/m", "property": "pair of antisites", "of": {"defect": "B and In on each other's sites", "ends_as": "another defect, in which an exchanged atom lies far from the site that it was given", "charge": 0}, "method": {"name": "r²SCAN supercell, relaxed in a fixed cell", "program": "dft", "known_error": "It wasn't checked against measurement; in our tests larger cells changed it by up to 0.52 eV, and may change it by more where the two atoms aren't neighbours or leave their sites."}, "notes": ["Two nearby atoms of unlike elements, from among B, Ba and In, were exchanged in a supercell of 64 atoms that repeats every 10.0 Å, and all atoms were relaxed in the fixed cell.", "Only the neutral defect was calculated, though in a crystal with a gap a charged one may cost less.", "The remaining notes are on the crystal's structure and ground state.", "The gap in r²SCAN is typically 20 to 30% too narrow, by our tests."], "values": {"energy_to_exchange_two_nearby_atoms_eV": 3.61}, "structure": {"cell": {"a": 5.022, "c": 9.76}, "sites": [["Ba", "2b", 0, 0, 0], ["In", "2c", "1/3", "2/3", 0.25], ["B", "2d", "2/3", "1/3", 0.25], ["O", "6h", 0.3673, 0.0962, 0.25], ["F", "4f", "1/3", "2/3", 0.0336]], "relaxed_in": "r²SCAN", "starting_structure": "a calculated one from the Open Quantum Materials Database"}, "ground_state": {"method": "r²SCAN", "program": "dft", "energy_above_hull_meV_per_atom": 66, "magnetic_order": "none"}, "notes_on_the_results": {"notes": ["The cheapest pair that stays exchanged is B–In (2.90 Å), whose exchange takes 3.61 eV.", "The exchanged In ends 0.8 Å and the exchanged B ends 0.8 Å from the site that it was given, so the energy is that of what the swap turns into, and not of a plain pair of antisites. The distances that shorten by 0.4 Å or more, to under 3.6 Å, are 3 B–O from 2.08 to 1.46 Å, 1 B–F from 2.11 to 1.51 Å, 1 F–In from 3.59 to 2.13 Å, 1 B–Ba from 3.79 to 3.37 Å, 1 F–In from 2.77 to 2.27 Å, 1 Ba–O from 4.22 to 3.51 Å and 16 more, which may include new bonds. In all, 1 B, 1 In, 3 O and 1 F move by 0.6 to 1.1 Å.", "The crystal's gap in r²SCAN is 4.42 eV, and the swap leaves 4.0 electrons in it, about 0.5 eV above the valence band. Further filled levels lie up to about 0.1 eV above the valence band.", "A learned potential (PET-OMat) gave DFT its first guesses. It also pushed the atoms around this pair to look for other minima, and the lowest that it reached in that way led DFT to the form that counts. Also relaxed: B–In (2.90 Å) from its first guess, 0.35 eV higher; B–Ba (6.29 Å), 5.09 eV higher. B–Ba (3.79 Å) doesn't count, since on relaxing one of the two atoms goes back to its own site. A further pair was relaxed only with that potential, which puts Ba–In (3.79 Å) higher, though it can misrank them."]}, "run_times": {"this_property": ["The learned potential PET-OMat, relaxations of a supercell with an antisite pair, 2 runs (64 atoms): 2.5 min (3 defect positions) and 3.5 min (1 defect position) on 16 vCPUs (AMD EPYC).", "r²SCAN relaxation in a fixed cell, 6 runs (64 atoms, 8 k-points): from 14 s (6 steps) to 3.9 min (27 steps) on 16 vCPUs, summing to 7.0 min.", "r²SCAN single point, 10 runs (64 atoms): from 14 s to 39 s (both of those: 16 k-points) on 16 vCPUs, summing to 3.9 min.", "r²SCAN single point, 2 runs (16 atoms): 13 s (32 k-points) and 17 s (64 k-points) on 4 vCPUs (Intel Xeon).", "Together these used 4.6 vCPU-hours.", "Its runs, timed or not, include those on the perfect crystal."]}}